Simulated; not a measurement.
{"formula": "KGdCuS3", "space_group": "Cmcm", "property": "relaxed structure and formation energy", "method": {"name": "r²SCAN", "program": "dft", "known_error": "On compounds other than oxides and halides in our tests, it missed measured formation enthalpies by 0.06 eV per atom and volumes by 1.6% on average. Its competing phases and elements may have used any of our builds. Put on one zero, their energies agreed within 0.13 meV per atom in nine of ten, but about one magnetic run in fifty ended in another state."}, "notes": ["A learned potential took the relaxation's first steps, and DFT finished it. No distortion of lower symmetry was looked for, except any that an order of spins or orbitals brings, so the crystal may be unstable against one.", "The hull is built from a list of measured and predicted phases of these elements, in the same method. Most of those were relaxed by a learned potential and then loosely by DFT, which in a few left the potential's cell as it was.", "In our tests the cohesive energies of 22 transition metals missed by 0.4 eV per atom on average, and a compound carries its elements' errors in proportion.", "The states at the Fermi level are averaged over about 0.1 eV.", "A label such as S1 counts that element's sites, in the structure's order.", "Our list of phases has no other structure of this formula, so none was compared.", "r²SCAN can give a metal moments that are too large, or that the real one lacks, and can choose the wrong order."], "values": {"formation_energy_eV_per_atom": -1.454, "energy_above_hull_meV_per_atom": 74, "cohesive_energy_eV_per_atom": 4.39, "band_gap_eV": 0.0, "states_at_fermi_level_per_eV_per_atom": 0.52, "unenhanced_sommerfeld_coefficient_mJ_per_K2_per_mol_of_atoms": 1.23, "density_g_per_cm3": 4.07, "volume_Å3_per_atom": 24.18, "magnetic_order": "antiferromagnetic", "kind_of_order_is_decided_in_this_method": true, "net_moment_μB_per_formula_unit": 0.0, "dimensions_of_bonding": 3, "is_polar": false, "nearest_neighbours_Å": {"Cu–S": 2.28, "Gd–S": 2.75, "K–S": 3.28}, "neighbours": {"K": "8 S (2 at 3.28, 4 at 3.32 and 2 at 3.71 Å) and 2 Cu at 3.57 Å [1 more S at 4.21 Å]", "Gd": "6 S at 2.75 Å [GdS₆ octahedron, angles 85 to 95°]", "Cu": "4 S (2 at 2.28 and 2 at 2.36 Å) [CuS₄ tetrahedron, angles 106 to 119°]", "S1": "2 Cu at 2.36 Å (116° apart), 2 Gd at 2.75 Å and 2 K at 3.28 Å", "S2": "1 Cu at 2.28 Å, 2 Gd at 2.75 Å and 3 K (2 at 3.32 and 1 at 3.71 Å)"}, "shortest_distances_of_other_pairs_Å": {"Gd–Cu": 3.38, "K–K": 3.99, "Gd–Gd": 3.99, "Cu–Cu": 3.99}, "lowest_mixture_of_other_formulas": [{"formula": "KGdS2", "space_group": "R-3m", "share_of_atoms": 0.667, "formation_energy_eV_per_atom": -2.147, "structure_is_from": "the Materials Project"}, {"formula": "CuS", "space_group": "R-3m", "share_of_atoms": 0.333, "formation_energy_eV_per_atom": -0.293, "structure_is_from": "our own calculations"}], "energy_above_that_mixture_meV_per_atom": 74}, "structure": {"cell": {"a": 3.993, "b": 13.62, "c": 10.673}, "sites": [["K", "4c", 0, 0.2597, 0.25], ["Gd", "4a", 0, 0, 0], ["Cu", "4c", 0, 0.5428, 0.25], ["S", "4c", 0, 0.9505, 0.25], ["S", "8f", 0, 0.3718, 0.5667]], "relaxed_in": "r²SCAN", "before_relaxation": {"source": "a calculated one from the Alexandria database", "space_group": "Cmcm", "cell": {"a": 3.981, "b": 14.027, "c": 10.6}, "sites": [["K", "4c", 0, 0.2566, 0.25], ["Gd", "4a", 0, 0, 0], ["Cu", "4c", 0, 0.5362, 0.25], ["S", "4c", 0, 0.9443, 0.25], ["S", "8f", 0, 0.375, 0.5685]]}}, "notes_on_the_results": {"notes": ["Through its 6 S, Gd shares edges with 2 Gd and 4 Cu, and corners with 2 Gd (Gd–S–Gd 152°). Through its 4 S, Cu shares edges with 4 Gd, and corners with 2 Cu (Cu–S–Cu 116°). That count leaves out K.", "The formation energy is relative to bcc K, ferromagnetic hcp Gd, fcc Cu and orthorhombic S₈.", "The CuS in the mixture lies 8 meV per atom below a measured form, which is in space group P6_3/mmc (COD 9009723)."]}, "run_times": {"relaxation_and_ground_state": ["The learned potential PET-OMat, first guess at the structure, which DFT may not use (12 atoms): 7 s on 4 vCPUs (Intel Xeon).", "r²SCAN single point (12 atoms, 48 k-points, spin-polarised): 63 s on 4 vCPUs (Intel Xeon).", "r²SCAN relaxation (12 atoms, 144 k-points, spin-polarised, 7 steps): 32 s on 16 vCPUs (Intel Xeon).", "r²SCAN single point, 15 runs (spin-polarised): from 13 s (12 atoms, 160 k-points, light settings) to 75 s (24 atoms, 96 k-points, light settings) on 16 vCPUs (Intel Xeon), summing to 7.2 min.", "r²SCAN single point with band energies (24 atoms, 162 k-points, bands at 99 k-points, spin-polarised): 1.7 min on 16 vCPUs (Intel Xeon).", "Together these used 2.6 vCPU-hours."]}}